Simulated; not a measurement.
{"formula": "NaSr3TaO6", "space_group": "R-3c", "property": "lattice thermal conductivity", "of": {"temperature_K": 300}, "method": {"name": "the phonons' Boltzmann equation with three-phonon, four-phonon and isotope scattering, and wave-like tunnelling between branches, on forces from r²SCAN", "program": "The DFT code, phono3py 4.13 and FourPhonon 1.3, with our own scripts for the force constants", "known_error": "In our test of r²SCAN near 300 K on 44 crystals that are bonded in three dimensions, it lay typically 13% above single crystals' measured values and 50% above polycrystals', and one in ten was off by a factor of 2."}, "notes": ["The crystal is taken as perfectly ordered, and any mixing of its elements on one kind of site, as in a solid solution, would usually lower the conductivity, and greatly if their masses differ widely.", "The conductivity is a mean over directions, for the perfect lattice as it is at 0 K, whether or not that survives to this temperature.", "The force constants were fitted to the forces in 64 randomly displaced supercells, with Born charges found by perturbation theory with r²SCAN.", "The strongest bonds set the cubic forces' share, which says little of a loosely held atom.", "The carriers' medians are weighted by the heat that each mode carries, and that of the free path needn't be the product of the other two. These medians follow whichever modes still carry the heat, so more scattering can raise them.", "Branches are counted from the lowest at each wavevector.", "The phonons' mesh has 375 wavevectors, and a listed mode's share of the heat is that of all its equivalent wavevectors together. The modes nearest Γ also stand for the longer waves that the mesh misses, so their shares, and those of the lowest frequencies, depend on the mesh.", "Tunnelling between branches is in the conductivity, and is left out of the shares of the heat and of the medians.", "Wavevectors q are in the reciprocal axes of the conventional cell.", "The values leave out spin–orbit coupling.", "The remaining notes are on the crystal's structure and ground state.", "In a wide-gap oxide of Ti, V, Nb, Ta, Mo or W, the gap in r²SCAN is typically 0 to 15% below the measured edge of absorption, by our tests."], "values": {"conductivity_W_per_m_K": 4.2, "conductivity_by_axis_W_per_m_K": {"a": 4.0, "b": 4.0, "c": 4.6}, "isotopically_pure_conductivity_W_per_m_K": 4.2, "conductivity_in_100_nm_grains_W_per_m_K": 3.0, "conductivity_by_axis_within_one_100_nm_grain_W_per_m_K": {"a": 2.9, "b": 2.9, "c": 3.3}, "frequency_below_which_heat_is_carried_in_100_nm_grains_cm-1": {"50%": 74, "90%": 207}, "percent_of_heat_by_the_lowest_three_branches_in_100_nm_grains": 62, "lattice_thermal_diffusivity_mm2_per_s": 1.8, "isochoric_heat_capacity_MJ_per_m3_K": 2.38, "heat_carriers": {"median_free_path_nm": 33, "median_speed_km_per_s": 2.9, "median_lifetime_ps": 9.4, "percent_of_heat_capacity_that_carries_half_the_heat": 0.75}, "frequency_below_which_heat_is_carried_cm-1": {"50%": 58, "90%": 153}, "percent_of_heat_by_frequency_cm-1": {"0 to 50": 38, "50 to 100": 39, "100 to 150": 12, "150 to 200": 3, "200 to 250": 1, "250 to 300": 1, "over 300": 5}, "percent_of_heat_by_branch": {"1": 20, "2": 24, "3": 28, "4": 4, "5": 1, "6": 1, "7 to 66": 22}, "modes_that_carry_the_most_heat": [{"branch": 3, "at": "q = (1/5, 0, 0)", "equivalent_wavevectors": 6, "frequency_cm-1": 43, "speed_km_per_s": 5.3, "lifetime_ps": 22, "percent_of_heat": 6.6}, {"branch": 3, "at": "q = (0, 0, 1/5)", "equivalent_wavevectors": 2, "frequency_cm-1": 33, "speed_km_per_s": 5.7, "lifetime_ps": 50, "percent_of_heat": 4.2}, {"branch": 1, "at": "q = (1/5, 0, 0)", "equivalent_wavevectors": 6, "frequency_cm-1": 23, "speed_km_per_s": 2.9, "lifetime_ps": 40, "percent_of_heat": 3.7}, {"branch": 3, "at": "q = (1/5, 0, 1/5)", "equivalent_wavevectors": 6, "frequency_cm-1": 52, "speed_km_per_s": 5.1, "lifetime_ps": 15, "percent_of_heat": 3.4}, {"branch": 2, "at": "q = (0, 1/5, 1/5)", "equivalent_wavevectors": 6, "frequency_cm-1": 32, "speed_km_per_s": 3.2, "lifetime_ps": 36, "percent_of_heat": 3.2}, {"branch": 2, "at": "q = (1/5, 0, 1/5)", "equivalent_wavevectors": 6, "frequency_cm-1": 32, "speed_km_per_s": 3.2, "lifetime_ps": 33, "percent_of_heat": 3.0}, {"branch": 3, "at": "q = (0, 1/5, 1/5)", "equivalent_wavevectors": 6, "frequency_cm-1": 52, "speed_km_per_s": 5.2, "lifetime_ps": 13, "percent_of_heat": 3.0}, {"branch": 2, "at": "q = (1/5, 0, 0)", "equivalent_wavevectors": 6, "frequency_cm-1": 24, "speed_km_per_s": 3.0, "lifetime_ps": 22, "percent_of_heat": 2.2}], "heat_capacity_weighted_anharmonic_linewidth_percent_of_frequency": 2.4, "cubic_forces_at_classical_thermal_displacements_percent_of_harmonic": 17, "four_phonon_percent_of_heat_carrying_phonons_scattering": 7, "tunnelling_percent_of_conductivity": 10}, "structure": {"cell": {"a": 9.789, "c": 11.582}, "sites": [["Na", "6a", 0, 0, 0.25], ["Sr", "18e", 0.3509, 0, 0.25], ["Ta", "6b", 0, 0, 0], ["O", "36f", 0.0257, 0.1789, 0.4006]], "relaxed_in": "r²SCAN", "starting_structure": "a calculated one from the Materials Project"}, "ground_state": {"method": "r²SCAN", "program": "dft", "energy_above_hull_meV_per_atom": 0, "magnetic_order": "none"}, "notes_on_the_results": {"notes": ["The conductivity would be 7% higher without four-phonon scattering, and unchanged in the relaxation-time approximation.", "Our own correction for the longest sound waves, which phono3py's mesh samples poorly, gives 13% of the conductivity.", "The grains' walls are taken to scatter every phonon. The conductivity in grains includes 0.40 W/(m K) of tunnelling, which was calculated again with the walls' scattering added to the modes' widths. The values by axis within one grain include tunnelling.", "Tunnelling isn't calculated again for the mean values without four-phonon scattering and with one isotope of each element, but is held at 0.40 W/(m K).", "By the fitted force constants, the lowest optical mode at Γ is 94 cm⁻¹, moving the atoms mostly perpendicular to c, with 70% of its kinetic energy on Sr and 25% on Ta; and the lowest mode of the waves that double the cell, at q = (1/2, 0, 1/2), is 68 cm⁻¹, moving the atoms mostly perpendicular to c, with 53% of its kinetic energy on Sr, 30% on Ta and 13% on O. A mode can be low because its atoms are heavy, so these shares needn't show which atom is held most loosely.", "A separate calculation of its harmonic spectrum, by frozen waves, found no imaginary mode at its own wavevectors."]}, "run_times": {"this_property": ["Drawing of randomly displaced supercells: 2 s on 4 vCPUs (AMD EPYC).", "r²SCAN single point, 56 runs: from 11 s (88 atoms, 4 k-points) to 38 s (110 atoms, 2×2×2 k-mesh) on 16 vCPUs (AMD EPYC), summing to 16 min.", "r²SCAN single point, 12 runs (66 atoms, 4 k-points): 20 to 26 s each on 4 vCPUs (AMD EPYC), summing to 4.7 min.", "r²SCAN DFPT permittivity and Born charges with their ground state (22 atoms, 32 k-points, further k-points of its own for the field's response): 15 s on 16 vCPUs (AMD EPYC).", "phono3py and FourPhonon, phonon Boltzmann transport with three-phonon scattering and randomly sampled four-phonon processes, after a fit of force constants to given forces (22 atoms, 375 three-phonon q-points): 6.8 min on 16 vCPUs (AMD EPYC).", "Together these used 6.4 vCPU-hours."]}}